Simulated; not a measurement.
{"formula": "Sc4Au3Ga", "space_group": "R-3m", "property": "orbital make-up of the electronic states", "method": {"name": "r²SCAN, with Löwdin's projections of the states", "program": "our DFT code", "known_error": "In our tests on 61 crystals, our DFT code and VASP agreed within 0.05 eV on a centre and 1 point on a share nine times in ten, but another choice of orbitals often changes a share by 10 to 60% of itself, and typically moves a centre by 0.1 eV, or by 0.3 for an early metal's d and 0.7 for a metal's p."}, "notes": ["Our DFT code projects the states on free atoms' orbitals, made orthogonal by Löwdin's method, and our own script averages over energy, so counts and shares are approximate.", "A shell's centre is the mean energy of the middle 80% of its filled states, over all its element's atoms, and its marks are the means around their 10% and 90% points. Its count includes its share of the bonds, so a formally empty shell has one too.", "Energies are from the Fermi level, and states are counted down to −12 eV, or −17 for Sc 3d, Ga 4s and Ga 4p. A shell may have gaps between its marks, so its centre is a mean and needn't be a level. Weight in a distant band can pull a mark far out, and the centre too.", "Densities of states are of both spins, and are converged to about 5%, except beside narrow peaks and in dips. Those at the Fermi level are averaged over about 0.1 eV, so beside a steep edge they take in its tail.", "The rest of the states lies in shells that aren't named, such as most elements' outer s, or in no orbital, as between the atoms. Most metals' empty p shells aren't projected on, so their neighbours' counts and shares take in part of that weight.", "The d shell of Sc is wide enough to take in part of the neighbours' states, so its weight in the filled states and at the Fermi level can be too high.", "These states are calculated without spin–orbit coupling, which would split Au 5d."], "structure": {"cell": {"a": 4.773, "c": 23.452}, "sites": [["Sc", "6c", 0, 0, 0.1235], ["Sc", "6c", 0, 0, 0.3742], ["Au", "3a", 0, 0, 0], ["Au", "6c", 0, 0, 0.244], ["Ga", "3b", 0, 0, 0.5]], "relaxed_in": "r²SCAN", "starting_structure": "a calculated one from the Alexandria database"}, "values": {"filled_shells": {"Sc 3d": {"electrons_per_atom": 1.9, "centre_eV": -2.36, "lower_mark_eV": -5.8, "upper_mark_eV": -0.2}, "Au 5d": {"electrons_per_atom": 9.6, "centre_eV": -5.28, "lower_mark_eV": -5.9, "upper_mark_eV": -4.3}, "Ga 4s": {"electrons_per_atom": 1.3, "centre_eV": -6.55, "lower_mark_eV": -8.2, "upper_mark_eV": -3.0}, "Ga 4p": {"electrons_per_atom": 2.8, "centre_eV": -2.5, "lower_mark_eV": -5.8, "upper_mark_eV": -0.8}}, "states_at_the_fermi_level_per_eV_per_atom": 0.61, "mean_states_per_eV_per_atom_in_ranges_from_the_fermi_level": {"−1.5 to 0 eV": 0.55, "−0.3 to 0 eV": 0.58, "0 to 0.3 eV": 0.69, "0 to 1.5 eV": 1.07}, "shares_at_the_fermi_level_percent": {"Sc 3d": 67, "Ga 4p": 6, "Au 5d": 6, "Ga 4s": 1, "the rest": 20}, "states_at_the_fermi_level_per_eV_per_atom_of_its_element": {"Sc 3d": 0.81, "Au 5d": 0.097, "Ga 4s": 0.029, "Ga 4p": 0.31}}, "ground_state": {"method": "r²SCAN", "program": "our DFT code", "energy_above_hull_meV_per_atom": 10, "magnetic_order": "none"}, "notes_on_the_results": {"notes": ["Within 1.5 eV of the Fermi level the density of states, per eV and atom and averaged over about 0.1 eV, is highest (1.66) at +1.05 eV. Within 1.5 eV of the Fermi level it is lowest (0.39) at −0.70 eV."]}, "run_times": {"this_property": ["Our DFT code, r²SCAN single point with density of states (8 atoms, 9×9×9 k-mesh, 16×16×16 k-mesh for the density of states): 29 s on 16 vCPUs (AMD EPYC)."]}}